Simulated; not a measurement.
{"formula": "BaMg2AgAu4", "space_group": "R-3m", "property": "orbital make-up of the electronic states", "method": {"name": "r²SCAN, with Löwdin's projections of the states", "program": "our DFT code", "known_error": "In our tests on 61 crystals, our DFT code and VASP agreed within 0.05 eV on a centre and 1 point on a share nine times in ten, but another choice of orbitals often changes a share by 10 to 60% of itself, and typically moves a centre by 0.1 eV, or by 0.3 for an early metal's d and 0.7 for a metal's p."}, "notes": ["Our DFT code projects the states on free atoms' orbitals, made orthogonal by Löwdin's method, and our own script averages over energy, so counts and shares are approximate.", "A shell's centre is the mean energy of the middle 80% of its filled states, over all its element's atoms, and its marks are the means around their 10% and 90% points. Its count includes its share of the bonds, so a formally empty shell has one too.", "Energies are from the Fermi level, and states are counted down to −12 eV, or −17 for Ba 5p. A shell may have gaps between its marks, so its centre is a mean and needn't be a level. Weight in a distant band can pull a mark far out, and the centre too.", "Densities of states are of both spins, and are converged to about 5%, except beside narrow peaks and in dips. Those at the Fermi level are averaged over about 0.1 eV, so beside a steep edge they take in its tail.", "The empty d shell of Ba is projected on for the shares, and not for the counts.", "The d shell of Ba is wide enough to take in part of the neighbours' states, so its weight at the Fermi level can be too high.", "These states are calculated without spin–orbit coupling, which would split Au 5d and Ba 5p."], "caution": "Some of these results are doubtful; see the notes after them.", "structure": {"cell": {"a": 4.619, "c": 29.192}, "sites": [["Ba", "3a", 0, 0, 0], ["Mg", "6c", 0, 0, 0.2273], ["Ag", "3b", 0, 0, 0.5], ["Au", "6c", 0, 0, 0.127], ["Au", "6c", 0, 0, 0.4055]], "relaxed_in": "r²SCAN", "starting_structure": "a calculated one from the Alexandria database"}, "values": {"filled_shells": {"Ba 5p": {"electrons_per_atom": 6.0, "centre_eV": -13.72, "lower_mark_eV": -13.8, "upper_mark_eV": -13.6}, "Ag 4d": {"electrons_per_atom": 9.9, "centre_eV": -4.88, "lower_mark_eV": -6.3, "upper_mark_eV": -3.3}, "Au 5d": {"electrons_per_atom": 9.8, "centre_eV": -4.6, "lower_mark_eV": -5.9, "upper_mark_eV": -3.5}}, "states_at_the_fermi_level_per_eV_per_atom": 0.31, "mean_states_per_eV_per_atom_in_ranges_from_the_fermi_level": {"−1.5 to 0 eV": 0.32, "−0.3 to 0 eV": 0.27, "0 to 0.3 eV": 0.38, "0 to 1.5 eV": 0.4}, "shares_at_the_fermi_level_percent": {"Ba 5d": 22, "Au 5d": 7, "Ag 4d": 1, "the rest": 71}, "states_at_the_fermi_level_per_eV_per_atom_of_its_element": {"Ba 5d": 0.53, "Ag 4d": 0.026, "Au 5d": 0.041}}, "ground_state": {"method": "r²SCAN", "program": "our DFT code", "energy_above_hull_meV_per_atom": 105, "magnetic_order": "none"}, "notes_on_the_results": {"notes": ["Within 1.5 eV of the Fermi level the density of states, per eV and atom and averaged over about 0.1 eV, is highest (0.46) at +0.70 eV. Within 1.5 eV of the Fermi level it is lowest (0.25) at the lower end of that range.", "The rest of the states lies in shells that aren't named, such as most elements' outer s, or in no orbital, as between the atoms. At the Fermi level it is so large that the named shells are a poor description. Most metals' empty p shells aren't projected on, so their neighbours' counts and shares take in part of that weight."]}, "run_times": {"this_property": ["Our DFT code, r²SCAN single point with density of states, 2 runs (8 atoms, 9×9×9 k-mesh, 17×17×17 k-mesh for the density of states): 51 to 59 s each on 16 vCPUs (Intel Xeon).", "Of these, the runs added for the analysis of the shells (methods run: r²SCAN) used 16 vCPU-minutes.", "Of these, the runs added for the analysis of the Fermi level (methods run: r²SCAN) used 14 vCPU-minutes.", "A calculation may also rest on runs that weren't added for it."]}}